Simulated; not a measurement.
{"formula": "ZnTe", "space_group": "F-43m", "property": "a dopant's or impurity's charge states, levels and formation energy", "of": {"defect": "Gd on Zn's site"}, "series": ["Guests on Zn's site in ZnTe (F-43m)", "Gd on Zn's site in different crystals"], "results": {"r²SCAN+rVV10": {"method": {"name": "r²SCAN+rVV10 supercell at one k-point, searched from several starting structures in PBEsol, corrected for its size, and set against HSE06's band edges, with the energies of the states that are stable or nearly so from a larger supercell of 128 atoms, with the 4f electrons of Gd held in the core, as many as Gd³⁺ has", "program": "VASP 6.6.1 for the supercells and the alignment of the band edges, and our DFT code for the host's permittivities, gap in HSE06 and competing phases, with our own scripts for the search, the relaxations and the size correction", "known_error": "As it's run here, 16 levels of single donors were 0.12 eV from measured ones on average, or 39% of their mean depth. It gave no value for 4 more, which may be the harder ones. The tests of the method as it's run here weren't blind: the calculation, and our rules for which values count, were refined after results on those cases had been seen, though nothing was fitted to them. With earlier builds and no larger supercell, a blind test missed our pass mark on 20 donors, whose depths were 0.15 eV from measured ones on average (75% of the mean depth). Any level at which the 4f shell of Gd gains or loses an electron is missing, and so is any charge that needs one. Formation energies were checked only for 8 interstitial 3d metals in Si, and were 0.43 eV (16%) from measured ones on average, and mostly too low.", "formation_energies": "They are VASP's, all shifted by under 0.01 eV, which is our DFT code's difference from it on single points at a charge of +1, each with its own elements. That is because VASP's PAW files here are lighter."}, "values": {"host_band_gap_in_HSE06_eV": 2.32, "stable_charges": [1, 0, -1], "transition_levels": [{"charges": "+1/0", "rests_on": "the carrier's orbital in the distorted cell without it, which avoids self-interaction", "above_valence_band_eV": 1.79, "below_conduction_band_eV": 0.53, "kind": "electron localised at the defect"}, {"charges": "0/-1", "above_valence_band_eV": null, "below_conduction_band_eV": null}], "formation_energy_with_fermi_level_at_valence_band_top_eV": {"+1": 0.72, "0": 2.52, "-1": 4.74, "-2": 7.56, "-3": 10.0}, "formation_energy_with_fermi_level_in_mid_gap_eV": 1.89, "growth_for_these_energies": {"favours_the_defect": "most", "chemical_potentials_from_elements_at_0_K_eV": {"Gd": -2.63, "Zn": -0.03}, "in_equilibrium_with": ["solid GdZn₁₁ (structure by analogy)", "solid Gd₂Te₃ from the Materials Project"]}, "unpaired_electrons_outside_4f_shells": {"+1": 0, "0": 1, "-1": 0}, "capture_of_a_carrier": {"charge_before": 0, "captures": "hole", "zero_phonon_line_eV": 1.79, "relaxation_energy_eV": 0.34, "mean_phonon_energy_meV": 16, "huang_rhys_factor": 21.3, "classical_barrier_to_nonradiative_capture_eV": 1.57, "emission_peak_if_radiative_eV": 1.46, "emission_width_at_300_K_eV": 0.32}}, "bader_charges": {"method": "Bader's partition of r²SCAN+rVV10's density in our DFT code, on VASP's structures and spins, in units of e. They are usually much smaller than formal charges.", "by_the_cell's_charge": {"+1": {"guest": 1.71, "atom_that_it_replaces": 0.6, "nearest_neighbours": [{"element": "Zn", "count": 3, "mean_charge": 0.52, "in_the_perfect_crystal": 0.6}, {"element": "Te", "count": 6, "mean_charge": -0.7, "in_the_perfect_crystal": -0.6}]}, "−1": {"guest": 1.59, "atom_that_it_replaces": 0.6, "nearest_neighbours": [{"element": "Zn", "count": 1, "mean_charge": 0.0, "in_the_perfect_crystal": 0.6}, {"element": "Te", "count": 4, "mean_charge": -0.79, "in_the_perfect_crystal": -0.6}]}}}, "second_code": {"method": "Our DFT code repeated the stable states in r²SCAN+rVV10 as single points on VASP's structures and spins, with its own PAW files and its own energies of the elements. It then searched each for a lower electronic state, with the spin free and the atoms held. The structures, the band edges, any change in a larger supercell and any hydrogen-like estimate are taken from the first calculation, so those aren't checked. For a localised carrier only the closed shell at its structure was repeated, since its energy is taken from that.", "levels_above_valence_band": {"(+1/0)": {"VASP_eV": 1.79, "dft_eV": 1.78, "difference_as_percent_of_the_gap": -0.4}}, "formation_energy_from_the_elements_in_mid_gap": {"VASP_eV": -0.72, "dft_eV": -0.71, "difference_as_percent": 0.6}, "search_by_charge": {"+1": "It found no state more than 0.05 eV lower.", "−1": "It found no state more than 0.05 eV lower."}}}, "HSE06": {"method": {"name": "HSE06 supercell at one k-point, with the atoms relaxed from where r²SCAN+rVV10 left them after a search in PBEsol, and corrected for its size, with r²SCAN+rVV10's changes of energy in a larger supercell of 128 atoms, with the 4f electrons of Gd held in the core, as many as Gd³⁺ has", "program": "Our DFT code, after the semilocal runs in VASP 6.6.1, with our own scripts for the search, the relaxations and the size correction", "known_error": "As it's run here, 19 levels of single donors were 0.10 eV from measured ones on average, or 32% of their mean depth. It gave no value for 1 more, which may be the harder ones. The tests of the method as it's run here weren't blind: the calculation, and our rules for which values count, were refined after results on those cases had been seen, though nothing was fitted to them. With an earlier build of VASP, no larger supercell and the atoms held, a blind test missed our pass mark on 20 donors, whose depths were 0.13 eV from measured ones on average (59% of the mean depth). Any level at which the 4f shell of Gd gains or loses an electron is missing, and so is any charge that needs one."}, "values": {"host_band_gap_eV": 2.32, "stable_charges": [1, 0, -1], "transition_levels": [{"charges": "+1/0", "above_valence_band_eV": 1.92, "below_conduction_band_eV": 0.41}, {"charges": "0/-1", "above_valence_band_eV": 2.22, "below_conduction_band_eV": 0.1}], "capture_of_a_carrier": {"charge_before": 0, "captures": "hole", "zero_phonon_line_eV": 1.92, "relaxation_energy_eV": 0.31, "mean_phonon_energy_meV": 15, "huang_rhys_factor": 21.5, "classical_barrier_to_nonradiative_capture_eV": 2.07, "emission_peak_if_radiative_eV": 1.61, "emission_width_at_300_K_eV": 0.3}}}, "DD-RSH-CAM": {"method": {"name": "DD-RSH-CAM supercell at one k-point, with the atoms relaxed from where r²SCAN+rVV10 left them after a search in PBEsol, and corrected for its size, with r²SCAN+rVV10's changes of energy in a larger supercell of 128 atoms, with the 4f electrons of Gd held in the core, as many as Gd³⁺ has", "program": "Our DFT code, after the semilocal runs in VASP 6.6.1, with our own scripts for the search, the relaxations and the size correction", "known_error": "As it's run here, 20 levels of single donors were 0.15 eV from measured ones on average, or 50% of their mean depth, and mostly too deep. The tests of the method as it's run here weren't blind: the calculation, and our rules for which values count, were refined after results on those cases had been seen, though nothing was fitted to them. With an earlier build of VASP, no larger supercell and the atoms held, a blind test missed our pass mark on 17 donors, whose depths were 0.19 eV from measured ones on average (79% of the mean depth). Any level at which the 4f shell of Gd gains or loses an electron is missing, and so is any charge that needs one."}, "values": {"host_band_gap_eV": 2.81, "stable_charges": [1, 0, -1], "transition_levels": [{"charges": "+1/0", "above_valence_band_eV": 2.15, "below_conduction_band_eV": 0.66}, {"charges": "0/-1", "above_valence_band_eV": 2.53, "below_conduction_band_eV": 0.27}], "capture_of_a_carrier": {"charge_before": 0, "captures": "hole", "zero_phonon_line_eV": 2.15, "relaxation_energy_eV": 0.33, "mean_phonon_energy_meV": 15, "huang_rhys_factor": 22.6, "classical_barrier_to_nonradiative_capture_eV": 2.46, "emission_peak_if_radiative_eV": 1.81, "emission_width_at_300_K_eV": 0.31}}}}, "agreement": "The functionals r²SCAN+rVV10, HSE06 and DD-RSH-CAM agree that this defect can turn positive (a donor level) or negative (an acceptor level), and that it is stable at a charge of +1, 0 and −1. A level counts here however deep it is, and needn't dope the crystal. Of the levels that can be compared, (+1/0) differs most: r²SCAN+rVV10, HSE06 and DD-RSH-CAM put it 77%, 83% and 77% of the way up their gaps, and differ by 6% of the gap. Levels that aren't settled in r²SCAN+rVV10 are left out of this comparison, and may differ more. These results aren't independent: the hybrids start from r²SCAN+rVV10's structures and spins, or from each other's, and try no other charge, and r²SCAN+rVV10 takes HSE06's band edges.", "formation_energy_from_the_elements_in_mid_gap": {"about": "The guest comes from its element at 0 K, and any atom that it replaces returns to its own, so no compound limits their chemical potentials. The Fermi level is in the middle of HSE06's gap, and each method has its own lowest charge there. The elements have r²SCAN's structures and magnetic orders in each method, but for weak moments and moves worth under 0.05 eV, and any change that r²SCAN found in a larger supercell is added in each. Unless it's noted otherwise, the r²SCAN and rev-vdW-DF2 values are VASP's, shifted by our DFT code's difference from it on single points in r²SCAN. The HSE06 value comes from the same code and supercells as its levels, with no dispersion forces. The rev-vdW-DF2 value comes from single points in VASP on r²SCAN's structures and spins, at each charge within 0.5 eV of the lowest in r²SCAN. HSE06's and rev-vdW-DF2's formation energies haven't been checked against measurements. The 4f electrons of Gd are held in the core, in the metal too, which may move all these values alike by some tenths of an eV.", "r²SCAN+rVV10": {"program": "VASP, shifted towards our DFT code", "charge": 1, "energy_eV": -0.71}, "HSE06": {"program": "our DFT code", "charge": 1, "energy_eV": -0.45, "by_charge_with_fermi_level_at_valence_band_top_eV": {"+1": -1.61, "0": 0.3, "−1": 2.53}}, "rev-vdW-DF2": {"program": "VASP, shifted towards our DFT code", "charge": 1, "energy_eV": -0.49}, "agreement": {"on_the_sign": "they agree", "spread_eV": 0.26, "spread_as_percent_of_the_mean_size": 47}}, "explaining_quantities": {"about": "These are for the first supercell, and the charges that came out stable, except those whose energy is only an estimate. Each functional relaxes from the last one's structure, and stops once it's predicted to gain under 8 meV more (16 in r²SCAN, after its first step), so distances may be a few hundredths of an Å off its own minimum, or still the last one's. One k-point can split bonds that should be equal, by as much as 6% for a soft centre in a narrow gap, and so a splitting of that size doesn't show a real distortion. A guest's move off its site may be false too. Orbitals are Kohn–Sham ones at the supercell's one k-point, which misses the band edges, and count from that functional's own valence-band top with no correction for the cell's charge, so they aren't transition levels. The nearest atoms needn't all be bonded.", "host_band_edges_on_r²SCAN+rVV10's_structure_with_the_mean_potentials_aligned": {"r²SCAN+rVV10": {"valence_band_top_eV": 0.0, "conduction_band_bottom_eV": 1.84}, "HSE06": {"valence_band_top_eV": -0.28, "conduction_band_bottom_eV": 2.05}}, "host_static_permittivity_in_r²SCAN_principal_values": [10.3, 10.3, 10.3], "r²SCAN+rVV10": {"moments_and_shares": "within VASP's atomic spheres", "nearest_atoms_of_the_replaced_atom_Å": {"Te": [2.63, 2.63, 2.64, 2.64]}, "by_charge": {"+1": {"nearest_atoms_Å": {"Te": [2.95, 2.95, 2.95, 3.33, 3.37, 3.37], "Zn": [3.12, 3.12, 3.15]}, "guest_off_its_site_Å": 2.05, "largest_move_of_a_host_atom_Å": 0.45, "the_cell's_moment_μB": 0, "highest_filled_orbital": {"eV": -0.1, "percent_on_the_guest": 1}, "lowest_empty_orbital": {"eV": 1.9, "percent_on_the_guest": 57}}, "0": {"nearest_atoms_Å": {"Zn": [2.82, 3.08, 3.09], "Te": [2.98, 3.0, 3.0, 3.23, 3.23, 3.25]}, "guest_off_its_site_Å": 2.32, "largest_move_of_a_host_atom_Å": 0.41, "percent_of_the_trapped_carrier_on_the_guest": 47}, "-1": {"nearest_atoms_Å": {"Zn": [2.81], "Te": [2.91, 2.95, 2.96, 3.0]}, "guest_off_its_site_Å": 0.29, "largest_move_of_a_host_atom_Å": 1.92, "the_cell's_moment_μB": 0, "highest_filled_orbital": {"eV": 0.98, "percent_on_the_guest": 23}, "lowest_empty_orbital": {"eV": 2.37, "percent_on_the_guest": 46}}}}, "HSE06": {"moments_and_shares": "Hirshfeld's and Voronoi's, in our DFT code", "nearest_atoms_of_the_replaced_atom_Å": {"Te": [2.63, 2.63, 2.64, 2.64]}, "by_charge": {"+1": {"nearest_atoms_Å": {"Te": [2.92, 2.92, 2.92, 3.36, 3.39, 3.39], "Zn": [3.17, 3.17, 3.2]}, "guest_off_its_site_Å": 1.99, "largest_move_of_a_host_atom_Å": 0.53, "the_cell's_moment_μB": 0, "highest_filled_orbital": {"eV": -0.14, "percent_on_the_guest": 1}, "lowest_empty_orbital": {"eV": 2.45, "percent_on_the_guest": 38}}, "0": {"nearest_atoms_Å": {"Zn": [2.87, 3.1, 3.11], "Te": [2.96, 2.97, 2.97, 3.22, 3.22, 3.22]}, "guest_off_its_site_Å": 2.31, "largest_move_of_a_host_atom_Å": 0.44, "the_cell's_moment_μB": 1, "moment_on_the_guest_μB": 0.38, "highest_filled_orbital": {"eV": 1.72, "percent_on_the_guest": 33}, "lowest_empty_orbital": {"eV": 2.65, "percent_on_the_guest": 32}}, "-1": {"nearest_atoms_Å": {"Zn": [2.83], "Te": [2.9, 2.94, 2.94, 2.99]}, "guest_off_its_site_Å": 0.29, "largest_move_of_a_host_atom_Å": 1.9, "the_cell's_moment_μB": 0, "highest_filled_orbital": {"eV": 1.16, "percent_on_the_guest": 13}, "lowest_empty_orbital": {"eV": 2.88, "percent_on_the_guest": 28}}}}, "DD-RSH-CAM": {"moments_and_shares": "Hirshfeld's and Voronoi's, in our DFT code", "nearest_atoms_of_the_replaced_atom_Å": {"Te": [2.63, 2.63, 2.64, 2.64]}, "by_charge": {"+1": {"nearest_atoms_Å": {"Te": [2.92, 2.92, 2.92, 3.37, 3.4, 3.41], "Zn": [3.25, 3.25, 3.28]}, "guest_off_its_site_Å": 1.91, "largest_move_of_a_host_atom_Å": 0.68, "the_cell's_moment_μB": 0, "highest_filled_orbital": {"eV": -0.13, "percent_on_the_guest": 1}, "lowest_empty_orbital": {"eV": 2.79, "percent_on_the_guest": 40}}, "0": {"nearest_atoms_Å": {"Zn": [2.89, 3.11, 3.12], "Te": [2.96, 2.96, 2.97, 3.22, 3.23, 3.24]}, "guest_off_its_site_Å": 2.29, "largest_move_of_a_host_atom_Å": 0.55, "the_cell's_moment_μB": 1, "moment_on_the_guest_μB": 0.39, "highest_filled_orbital": {"eV": 1.83, "percent_on_the_guest": 34}, "lowest_empty_orbital": {"eV": 2.93, "percent_on_the_guest": 33}}, "-1": {"nearest_atoms_Å": {"Zn": [2.86], "Te": [2.89, 2.95, 2.96, 2.99]}, "guest_off_its_site_Å": 0.28, "largest_move_of_a_host_atom_Å": 1.9, "the_cell's_moment_μB": 0, "highest_filled_orbital": {"eV": 1.37, "percent_on_the_guest": 14}, "lowest_empty_orbital": {"eV": 3.19, "percent_on_the_guest": 29}}}}}, "structure": {"host": {"relaxed_in": "r²SCAN+rVV10", "relaxed_by": "our DFT code", "cell": {"a": 6.081}, "sites": [["Zn", "4a", 0, 0, 0], ["Te", "4c", 0.25, 0.25, 0.25]], "starting_structure": "a measured one from the Crystallography Open Database"}, "defect_in_r²SCAN+rVV10": {"supercell_vectors_Å": [[9.122, 0.0, -9.122], [0.0, 9.122, -9.122], [9.122, 9.122, 0.0]], "the_16_nearest_atoms_from_the_guest_by_charge_Å": {"+1": [["Te", -0.42, 2.89, -0.42], ["Te", 2.88, -0.42, -0.46], ["Te", -0.47, -0.42, 2.88], ["Zn", 1.36, -1.96, -2.02], ["Zn", -2.02, -1.96, 1.36], ["Zn", -1.99, 1.42, -1.99], ["Te", -0.32, -3.3, -0.32], ["Te", -0.32, -0.29, -3.34], ["Te", -3.34, -0.29, -0.32], ["Te", 2.43, 2.47, 2.43], ["Zn", 1.22, -1.89, 4.29], ["Zn", 4.3, -1.89, 1.22], ["Zn", 4.3, 1.27, -1.93], ["Zn", -1.93, 1.27, 4.3], ["Zn", 1.23, 4.33, -1.92], ["Zn", -1.92, 4.33, 1.23]], "0": [["Zn", -1.68, 1.51, -1.68], ["Te", -0.06, 2.98, -0.07], ["Te", 2.97, -0.31, -0.22], ["Te", -0.23, -0.31, 2.97], ["Zn", -1.85, -1.88, 1.59], ["Zn", 1.6, -1.88, -1.85], ["Te", -0.05, -0.27, -3.22], ["Te", -3.22, -0.27, -0.05], ["Te", -0.13, -3.24, -0.13], ["Te", 2.67, 2.53, 2.67], ["Zn", -1.69, 4.38, 1.4], ["Zn", 1.41, 4.39, -1.7], ["Zn", -1.71, 1.28, 4.44], ["Zn", 4.45, 1.28, -1.71], ["Zn", 1.37, -1.77, 4.45], ["Zn", 4.45, -1.77, 1.37]], "-1": [["Zn", -1.78, -1.25, -1.77], ["Te", -1.67, 1.72, -1.65], ["Te", 1.87, -1.71, -1.51], ["Te", -1.52, -1.7, 1.88], ["Te", 1.83, 1.48, 1.85], ["Zn", 0.19, 3.06, -2.85], ["Zn", -2.86, 3.06, 0.2], ["Zn", 0.2, -3.14, -2.97], ["Zn", -2.98, -3.13, 0.21], ["Zn", 3.29, 0.0, -2.89], ["Zn", -2.91, 0.0, 3.3], ["Zn", 3.24, 2.99, 0.23], ["Zn", 0.21, 2.99, 3.26], ["Zn", 3.27, -3.09, 0.21], ["Zn", 0.19, -3.09, 3.29], ["Zn", 3.35, -0.01, 3.37]]}}}, "notes": {"on all the methods": ["Charges from +1 to −3 were calculated, in a supercell of 54 atoms whose images lie 12.9 Å apart. There, at one mean-value k-point, away from Γ, VASP relaxed 80 defect structures with PBEsol, and then, with r²SCAN+rVV10, the best at each charge that the defect held. A relaxation stops, often at its first step in the second functional, once it is predicted to gain under 4 meV more in the first or 8 meV in the second (16 after its first step), and that gain is counted. One that runs out of steps may have up to 50 meV left. The size correction (after Kumagai and Oba) uses a static permittivity of 10.3. Of the structures in PBEsol, 48 began from random distortions, at charges of +1, 0, −1 and −2. Where PBEsol left other forms near the best there, the lowest few were relaxed in r²SCAN+rVV10 too. Last, ten in PBEsol began from the best structure of a nearby charge. That stage found no clearly lower state that is counted. Since the first supercell's size can decide between close structures, three more of them, at a charge of +1, were relaxed in r²SCAN+rVV10 in a larger one too. No clearly lower state came of that.", "The 4f electrons of Gd are held in the core, so any band edge, level or trapping that they would bring is left out.", "Only the nearest neighbours are listed, so longer bonds may be left out.", "Every value leaves out spin–orbit coupling, which in r²SCAN+rVV10 narrows the host's gap by 0.27 eV (15%).", "The host was relaxed with its symmetry kept. On a coarser k-mesh that both codes took, VASP's gap with the supercell's PAW files differs from our DFT code's in HSE06 by −0.140 eV (−6.0%), and in DD-RSH-CAM by −0.109 eV (−3.9%). The conduction-band bottom is set by our DFT code's gap, so depths below it from VASP's cells would change by as much against VASP's own.", "DD-RSH-CAM's share of exact exchange comes from the electronic permittivity in r²SCAN, and wasn't made self-consistent. Fitted to the screening in the random-phase approximation on r²SCAN's bands, its inverse range is 1.19 Å⁻¹.", "The search can still miss a lower structure. In 91 settled defects of a random sample, twelve further random starting structures at each charge that they held lowered the least energy at some Fermi level by over 0.1 eV in 11, in r²SCAN's first supercell. The median of those falls was 0.4 eV (17% of the gap), and the largest 1.9 eV. Counting unstable charges too, 27 of 424 states fell by over 0.1 eV. This record's values include no such further random structures.", "To scale any error here, 0.1 eV is 4.3% of this crystal's gap in HSE06. The tests and other runs of ours that the methods' notes cite mostly used earlier builds of the programs."], "on r²SCAN+rVV10": ["Aligned by the mean electrostatic potential, HSE06's valence-band top lies 0.28 eV below r²SCAN+rVV10's, and its conduction-band bottom 0.21 eV above r²SCAN+rVV10's, whose gap is 1.84 eV with the supercell's settings. Unless it is said below, a deep level stays put while those edges move, so its depth changes by that edge's shift.", "With r²SCAN+rVV10, VASP also relaxed the states that are stable or nearly so in a larger supercell, of 128 atoms whose images lie 17.2 Å apart, and corrected them likewise. That changed their energies by +0.11 eV at +1, +0.08 eV at 0, +0.09 eV at 0 with the electron trapped and +0.01 eV at −1. The results include those changes, while the structures and the relaxation that follows a capture are the first cell's. Any other charge takes the change of the nearest one that was repeated without a trapped carrier. Counting from the valence-band top, the first cell alone gave (+1/0) at 1.81 eV; (0/−1) unsettled at 2.31 eV. A still larger cell might move the formation energy by up to as much again, either way.", "At the level (+1/0) the electron is localised on a single Gd (one with 6 Te neighbours). Its energy is taken from the orbital that it fills, in the distorted cell with that orbital empty, since r²SCAN would spread it out, and moves with the conduction-band bottom from r²SCAN to HSE06. The level (0/−1) isn't settled, since if the localised electron comes out too deep, it comes out too near the conduction band. The crossing (+1/−1) doesn't depend on that, and lies 2.01 eV above the valence-band top.", "At a charge of +1, it has 6 Te at 2.95 to 3.37 Å and 3 Zn at 3.12 to 3.15 Å, where Zn had 4 Te at 2.63 Å (of which 1 Te is now 4.24 Å away), and lies 2.1 Å off the site. At a charge of −1, it has 1 Zn at 2.81 Å and 4 Te at 2.91 to 3.00 Å, where Zn had 4 Te at 2.63 Å, and lies 0.3 Å off the site, and one Zn atom has moved 1.9 Å towards the defect's site. At a charge of 0 the defect has the localised electron. 47% of its orbital is on one Gd, with 15% on one Zn and 21% in all on three Te nearby. The Gd's 6 bonds to Te, of 2.95 to 3.37 Å, change by between −0.14 and +0.05 Å. The Gd moves 0.31 Å relative to those neighbours.", "At a charge of −3 it or the atoms near it can rearrange, but the best such structure that was found misses being stable by 0.61 eV where it comes nearest: it has 2 Zn at 2.78 Å and 4 Te at 2.85 to 3.14 Å, where Zn had 4 Te at 2.63 Å, and lies 0.8 Å off the site, and 2 Zn atoms have moved 1.6 to 1.7 Å towards the defect's site.", "At a charge of 0 the defect can capture a hole from the valence-band top, which frees 1.79 eV. The atoms then move, by 5.9 amu^½ Å in mass-weighted distance, and give 0.34 eV to phonons, so the emission peaks at 1.46 eV. Of that relaxation, 0.04 eV is the correction for the cell's size, mostly for the ions' polarisation beyond it. The motion and its forces are only those within the cell. By the forces that set off that motion, the phonons' mean energy is 16 meV, and so the Huang–Rhys factor is 21. That makes the band 0.17 eV wide at half its height in the cold, and 0.32 eV at 300 K. The two states' parabolas cross 1.6 eV up, which is the classical barrier to capture without light. Any error in HSE06's gap passes into these energies. Stiff modes rule the phonons' mean energy, so the Huang–Rhys factor is a lower bound. This isn't the light of a transition within Gd's own d or f shells, which wasn't calculated. In our tests of an earlier version of this method in GaN, emission peaks were 0.15 to 0.9 eV too low, or 4 to 26% of its gap.", "These numbers aren't settled, and are only for information. Counted from the valence-band top, the runs put the level (0/−1) at 2.23 eV.", "The charge 0 is stable by only 0.22 eV, which is within this method's error, so it may not be stable at all.", "The chemical potentials rest on energies at 0 K in r²SCAN+rVV10, by our DFT code, of the elements, the host and any competing phases, each relaxed within its symmetry and searched for lower magnetic states in small cells. Those phases were picked from lists of known and predicted crystals by earlier calculations and learned potentials' estimates, so one may have been missed. Unmeasured cells that seem to be only the host with a little of the guest weren't counted.", "The potentials depend on a compound of which our lists have no measured structure. If it isn't really so stable, the defect would usually cost less.", "In our DFT code's runs too the 4f electrons of Gd were held in the core, which can put a potential that is counted from the metal some tenths of an eV off.", "At a charge of +1 it has moved so far that it is really an interstitial beside a vacancy."], "on HSE06": ["Our DFT code then relaxed the perfect cell and six of the defect's structures in HSE06, on the same lattice but without dispersion forces. The perfect cell's atoms hardly moved. The valence-band top is the perfect cell's highest level, moved by HSE06's step from its k-point to the true top, and the gap of 2.3 eV is HSE06's by our DFT code.", "At each structure's end our DFT code searched for a lower electronic state, with the net spin free. The atoms were held in that search, so it can miss a state that is lower only once they have moved. For the states that count it found none more than 0.03 eV lower.", "With r²SCAN+rVV10, VASP also relaxed the states that are stable or nearly so in a larger supercell, of 128 atoms whose images lie 17.2 Å apart, and corrected them likewise. That changed their energies by +0.11 eV at +1, +0.09 eV at 0 and +0.01 eV at −1. HSE06 wasn't run in that cell, and its energies at those charges are given the same changes. Any other charge takes the change of the nearest one that was repeated without a trapped carrier. Where its own electron is spread and not trapped, that state takes the change of the one without it.", "As the Fermi level rises through the gap, the defect's charge goes from +1 to 0, then −1. (+1/0) lies 1.92 eV above the valence-band top and 0.41 eV below the conduction-band bottom. (0/−1) lies 2.22 eV above the valence-band top and 0.10 eV below the conduction-band bottom.", "Counting from the valence-band top, the study from r²SCAN+rVV10's energies, in the same gap, has (+1/0) at 1.79 eV; (0/−1) unsettled at 2.23 eV. That study's energy at a charge of 0 isn't plain r²SCAN's, whose self-interaction tends to spread a carrier. The trapped electron's energy is taken from its orbital, as calculated in the same structure without that carrier.", "At a charge of +1, it has 6 Te at 2.92 to 3.39 Å and 3 Zn at 3.17 to 3.20 Å, where Zn had 4 Te at 2.63 Å (of which 1 Te is now 4.08 Å away), and lies 2.0 Å off the site. At a charge of 0, with one unpaired electron and 38% of the atoms' spin on one Gd, it has 3 Zn at 2.87 to 3.11 Å and 6 Te at 2.96 to 3.22 Å, where Zn had 4 Te at 2.63 Å (of which 1 Te is now 4.49 Å away), and lies 2.3 Å off the site. At a charge of −1, it has 1 Zn at 2.83 Å and 4 Te at 2.90 to 2.99 Å, where Zn had 4 Te at 2.63 Å, and lies 0.3 Å off the site, and one Zn atom has moved 1.9 Å towards the defect's site.", "The defect's own relaxation in HSE06 gained 0.03 eV at +1, 0.01 eV at 0, 0.01 eV at −1, 0.01 eV at −2 and 0.02 eV at −3. With self-interaction taken out, the study in r²SCAN traps an electron 0.53 eV from the conduction-band bottom, at a charge of 0. Methods can differ by half an eV or more on such a carrier, even on one structure.", "At a charge of 0 the defect can capture a hole from the valence-band top, which frees 1.92 eV. The atoms then move, by 6.4 amu^½ Å in mass-weighted distance, and give 0.31 eV to phonons, so the emission peaks at 1.61 eV. Of that relaxation, 0.04 eV is the correction for the cell's size, mostly for the ions' polarisation beyond it. The motion and its forces are only those within the cell. By the forces that set off that motion, the phonons' mean energy is 15 meV, and so the Huang–Rhys factor is 21. That makes the band 0.16 eV wide at half its height in the cold, and 0.30 eV at 300 K. The two states' parabolas cross 2.1 eV up, which is the classical barrier to capture without light. Any error in HSE06's gap passes into these energies. Stiff modes rule the phonons' mean energy, so the Huang–Rhys factor is a lower bound. This isn't the light of a transition within Gd's own d or f shells, which wasn't calculated. This hybrid's light, as it's calculated here, wasn't checked against measurement.", "The level (0/−1) lies so near the conduction-band bottom that the charge −1 may not be stable.", "At a charge of +1 and 0 it has moved so far that it is really an interstitial beside a vacancy."], "on DD-RSH-CAM": ["Our DFT code then relaxed the perfect cell and six of the defect's structures in DD-RSH-CAM, on the same lattice but without dispersion forces. The perfect cell's atoms hardly moved. The valence-band top is the perfect cell's highest level, moved by DD-RSH-CAM's step from its k-point to the true top, and the gap of 2.8 eV is DD-RSH-CAM's by our DFT code. DD-RSH-CAM's share of exact exchange falls from 100% at short range to 13% at long range, which is the inverse of the crystal's electronic permittivity, and is half way between at 0.4 Å.", "At each structure's end our DFT code searched for a lower electronic state, with the net spin free. The atoms were held in that search, so it can miss a state that is lower only once they have moved. For the states that count it found none more than 0.03 eV lower.", "With r²SCAN+rVV10, VASP also relaxed the states that are stable or nearly so in a larger supercell, of 128 atoms whose images lie 17.2 Å apart, and corrected them likewise. That changed their energies by +0.11 eV at +1, +0.09 eV at 0 and +0.01 eV at −1. DD-RSH-CAM wasn't run in that cell, and its energies at those charges are given the same changes. Any other charge takes the change of the nearest one that was repeated without a trapped carrier. Where its own electron is spread and not trapped, that state takes the change of the one without it.", "As the Fermi level rises through the gap, the defect's charge goes from +1 to 0, then −1. (+1/0) lies 2.15 eV above the valence-band top and 0.66 eV below the conduction-band bottom. (0/−1) lies 2.53 eV above the valence-band top and 0.27 eV below the conduction-band bottom.", "Counting from the valence-band top, the study from r²SCAN+rVV10's energies, in HSE06's gap of 2.3 eV, has (+1/0) at 1.79 eV; (0/−1) unsettled at 2.23 eV. That puts (+1/0) 0.53 eV below HSE06's conduction-band bottom. That study's energy at a charge of 0 isn't plain r²SCAN's, whose self-interaction tends to spread a carrier. The trapped electron's energy is taken from its orbital, as calculated in the same structure without that carrier.", "At a charge of +1, it has 6 Te at 2.92 to 3.41 Å and 3 Zn at 3.25 to 3.28 Å, where Zn had 4 Te at 2.63 Å (of which 1 Te is now 3.87 Å away), and lies 1.9 Å off the site. At a charge of 0, with one unpaired electron and 39% of the atoms' spin on one Gd, it has 3 Zn at 2.89 to 3.12 Å and 6 Te at 2.96 to 3.24 Å, where Zn had 4 Te at 2.63 Å (of which 1 Te is now 4.37 Å away), and lies 2.3 Å off the site. At a charge of −1, it has 1 Zn at 2.86 Å and 4 Te at 2.89 to 2.99 Å, where Zn had 4 Te at 2.63 Å, and lies 0.3 Å off the site, and one Zn atom has moved 1.9 Å towards the defect's site.", "At a charge of −3 it can rearrange, but the best such structure that was found misses being stable by 0.46 eV where it comes nearest: it has 2 Zn at 2.83 Å and 4 Te at 2.85 to 3.12 Å, where Zn had 4 Te at 2.63 Å, and lies 0.8 Å off the site, and 2 Zn atoms have moved 1.6 to 1.7 Å towards the defect's site.", "The defect's own relaxation in DD-RSH-CAM gained 0.09 eV at +1, 0.06 eV at 0, 0.04 eV at −1, 0.04 eV at −2 and 0.06 eV at −3. With self-interaction taken out, the study in r²SCAN traps an electron 0.53 eV from the conduction-band bottom, at a charge of 0. Methods can differ by half an eV or more on such a carrier, even on one structure.", "At a charge of 0 the defect can capture a hole from the valence-band top, which frees 2.15 eV. The atoms then move, by 7.5 amu^½ Å in mass-weighted distance, and give 0.33 eV to phonons, so the emission peaks at 1.81 eV. Of that relaxation, 0.04 eV is the correction for the cell's size, mostly for the ions' polarisation beyond it. The motion and its forces are only those within the cell. By the forces that set off that motion, the phonons' mean energy is 15 meV, and so the Huang–Rhys factor is 23. That makes the band 0.17 eV wide at half its height in the cold, and 0.31 eV at 300 K. The two states' parabolas cross 2.5 eV up, which is the classical barrier to capture without light. Any error in DD-RSH-CAM's gap passes into these energies. Stiff modes rule the phonons' mean energy, so the Huang–Rhys factor is a lower bound. This isn't the light of a transition within Gd's own d or f shells, which wasn't calculated. This hybrid's light, as it's calculated here, wasn't checked against measurement.", "At a charge of 0 it has moved so far that it is really an interstitial beside a vacancy."]}, "run_times": ["HSE06 single point, with a search for lower states, in our DFT code, 2 runs (54 atoms): 110 to 340 s each on 8 vCPUs (AMD EPYC).", "HSE06 relaxation, with a search for lower states, in our DFT code, 7 runs (54 atoms): 354 to 1,516 s each on 8 vCPUs (AMD EPYC, Intel Xeon).", "HSE06 band edges of the host in our DFT code (2 atoms): 15 s on 16 vCPUs (Intel Xeon).", "DD-RSH-CAM single point, with a search for lower states, in our DFT code, 2 runs (54 atoms): 174 to 455 s each on 8 vCPUs (AMD EPYC).", "DD-RSH-CAM relaxation, with a search for lower states, in our DFT code, 7 runs (54 atoms): 247 to 3,997 s each on 8 vCPUs (AMD EPYC, Intel Xeon).", "DD-RSH-CAM band edges of the host in our DFT code (2 atoms): 18 s on 16 vCPUs (Intel Xeon).", "HSE06 single point of a reference in our DFT code, 2 runs (2 atoms): 19 to 30 s each on 8 vCPUs (AMD EPYC).", "r²SCAN+rVV10 single point, with a search for lower states, in our DFT code, 4 runs (54 atoms): 53 to 94 s each on 8 vCPUs (AMD EPYC, Intel Xeon).", "r²SCAN+rVV10 single point of a reference in our DFT code, 2 runs (2 atoms): 4 to 6 s each on 8 vCPUs (AMD EPYC)."]}